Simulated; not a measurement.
{"formula": "BeSnAsP", "space_group": "I2_12_12_1", "property": "vacancy", "of": {"defect": "As vacancy", "charge": 0}, "method": {"name": "r²SCAN supercell, relaxed in a fixed cell", "program": "dft", "known_error": "In 25 pure metals the vacancy's energy was 0.3 eV from the measured one on average and up to 1.1 eV off, and five vacancies other than O's in compounds with a gap were 0.2 to 1.1 eV too low; no alloy or metallic compound was checked, and of magnetic compounds only two oxides, whose O vacancies were 0.3 and 0.9 eV too high."}, "notes": ["It is in a supercell of 64 atoms that repeats every 11.0 Å.", "In the compound the chemical potential of As is at most its element's, and wherever it is lower, the vacancy costs less by as much.", "Only the neutral defect was calculated, though in a crystal with a gap a charged one may cost less.", "The values leave out spin–orbit coupling."], "structure": {"cell": {"a": 5.509, "b": 5.508, "c": 11.087}, "sites": [["Be", "4c", 0, 0.25, 0.1321], ["Sn", "4c", 0, 0.25, 0.6268], ["As", "4b", 0.25, 0.443, 0], ["P", "4a", 0.2026, 0, 0.25]], "relaxed_in": "r²SCAN", "starting_structure": "a calculated one from the Open Quantum Materials Database"}, "values": {"formation_energy_with_its_atom_put_in_its_element_eV": 2.02, "the_same_with_no_atom_moved_eV": 2.91, "element_as": "black As (space group Cmce, not its usual form)", "change_of_net_moment_muB": 1.0}, "ground_state": {"method": "r²SCAN", "program": "dft", "energy_above_hull_meV_per_atom": 8, "magnetic_order": "none"}, "notes_on_the_results": {"notes": ["Relaxing moves the nearest atoms: 2 Be by 0.36 Å outwards; 2 Sn by 0.36 Å inwards. The only distance that shortens by 0.4 Å or more, to under 3.6 Å, is Sn–Sn, from 3.94 to 3.33 Å.", "The crystal's gap in r²SCAN is 0.99 eV, and the vacancy leaves 1.0 empty states in it, about 0.6 eV above the valence band. Its filled levels lie up to about 0.2 eV above the valence band, so any electrons that it frees lie there or lower.", "A learned potential (PET-OMat) gave DFT its first guess, and found no other low minimum by pushing the atoms around this vacancy. From the undistorted crystal, DFT reached the same energy.", "The remaining notes are on the crystal's structure and ground state.", "At its size, the gap in r²SCAN is typically 20 to 40% too narrow, by our tests, and can be under half the real one."]}, "run_times": {"this_property": ["The learned potential PET-OMat, relaxations of a supercell with a vacancy (63 atoms, 1 defect position): 42 s on 16 vCPUs (AMD EPYC).", "r²SCAN relaxation in a fixed cell, 5 runs (6 k-points): from 29 s (63 atoms, 5 steps) to 66 s (63 atoms, spin-polarised, 4 steps) on 16 vCPUs, summing to 3.5 min.", "r²SCAN single point, 7 runs: from 13 s (8 atoms, 288 k-points) to 2.6 min (63 atoms, 36 k-points, spin-polarised) on 16 vCPUs, summing to 7.1 min.", "r²SCAN single point (8 atoms, 48 k-points): 9 s on 4 vCPUs (Intel Xeon).", "Together these used 3.0 vCPU-hours.", "Its runs, timed or not, include those on the perfect crystal, but not any shared ones behind its element's energy."]}}